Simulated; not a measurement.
{"formula": "KNi2S2", "space_group": "I4/mmm", "property": "magnetic ordering temperature, exchange couplings and magnons", "method": {"name": "r²SCAN linear response, with a classical Monte Carlo", "program": "The DFT code and UppASD 6.0.2"}, "notes": ["The spins are turned slightly, with all the electrons free to relax, and the energy is mapped on E = −Σ J e·e over pairs of unit vectors, so a positive J favours parallel spins.", "The Curie–Weiss temperature is much rougher than an ordering temperature, and can have the wrong sign where couplings compete.", "A coupling's neighbours are the number of such pairs that an atom of its first site has, on average.", "The remaining notes are on the crystal's structure and ground state.", "r²SCAN can give a metal moments that are too large, or that the real one lacks, and can choose the wrong order."], "caution": "Some of these results are doubtful; see the notes after them.", "structure": {"cell": {"a": 3.708, "c": 13.137}, "sites": [["K", "2a", 0, 0, 0], ["Ni", "4d", 0, 0.5, 0.25], ["S", "4e", 0, 0, 0.3513]], "relaxed_in": "r²SCAN", "starting_structure": "a measured one from the Crystallography Open Database"}, "values": {"curie_temperature_K": 396, "mean_field_temperature_K": 1260, "curie_weiss_temperature_K": 1250, "model_keeps_the_order": true, "magnon_bandwidth_meV": 1010, "mean_spins_with_what_they_induce_μB": {"Ni": 1.39}, "chief_couplings": [{"pair": "Ni–Ni", "distance_Å": 2.62, "neighbours": 4, "J_meV": 100.3}, {"pair": "Ni–Ni", "distance_Å": 3.71, "neighbours": 4, "J_meV": 1.4}, {"pair": "Ni–Ni", "distance_Å": 5.24, "neighbours": 4, "J_meV": -10.6}, {"pair": "Ni–Ni", "distance_Å": 5.86, "neighbours": 8, "J_meV": -7.6}, {"pair": "Ni–Ni", "distance_Å": 7.07, "neighbours": 8, "J_meV": 0.6}, {"pair": "Ni–Ni", "distance_Å": 7.42, "neighbours": 4, "J_meV": -4.7}, {"pair": "Ni–Ni", "distance_Å": 8.29, "neighbours": 8, "J_meV": 3.7}]}, "measured": ["Measurements find no magnetic order, down to 5 K, by neutron diffraction, on a powder (Neilson et al., arXiv:1212.4744, 2012)."], "ground_state": {"method": "r²SCAN", "program": "dft", "energy_above_hull_meV_per_atom": 41, "magnetic_order": "ferromagnetic", "kind_of_order_is_decided_in_this_method": false}, "notes_on_the_results": {"notes": ["In this calculation it is a metal. The moment on S (0.29 μB) counts as induced, and not as a spin. Induced moments are by Hirshfeld's partitioning.", "All of one atom's couplings add up to: Ni +324 meV. The model fades them out between 12 and 24 Å, and each sum is of the faded ones, though the chief couplings are given whole.", "This order isn't quite stable in the model, but cooling it in UppASD finds nothing that is lower by a thousandth of its energy.", "In one direction its order has next to no stiffness, since its layers or chains are hardly coupled or since couplings cancel, and a lone layer or chain of such spins never quite orders. So the Monte Carlo's figure is only an estimate: the temperature at which the order spreads across the finite sample that was simulated, or across one of its layers. Whether and where the real crystal orders would depend on its anisotropy and on quantum fluctuations, which are left out. Couplings that oppose this order cancel 31% of those that favour it. The Monte Carlo's figure is sensitive to errors in that share.", "The magnons are from linear spin-wave theory without anisotropy, and some spins twist almost freely, at least in one direction, so no stiffness is given for the long waves. The higher magnons would be broadened by the electrons' spin flips.", "The response is on a k-mesh of 1,125 points, with a smearing of 0.1 eV.", "A metal's distant couplings converge slowly. In our test on 142 metals of up to 16 atoms, by the force theorem, a k-mesh 1.5 times as fine, with the couplings faded out by 36 Å, changed the mean-field temperature by a median 1%. It changed those stiffnesses and magnon speeds that we would give as values by a median 3%, and one in ten by over 14%, and it reversed the order's stability against small turns in 9 of the metals.", "The remaining notes are on the crystal's structure and ground state.", "The magnetic order is undecided, since the lowest states are too close to rank with confidence."]}, "run_times": {"this_property": ["r²SCAN single point (5 atoms, 200 k-points, spin-polarised, light settings): 8 s on 4 vCPUs (AMD EPYC).", "r²SCAN single point with exchange couplings (5 atoms, 1,125 k-points, spin-polarised): 2.8 min on 4 vCPUs (Intel Xeon).", "UppASD, classical Heisenberg Monte Carlo temperature scan with the model's ground state and spin waves (2 spins and 1,290 couplings per cell, supercells of some thousands of spins): 9.8 min on 4 vCPUs (AMD EPYC).", "Together these used 51 vCPU-minutes."]}}